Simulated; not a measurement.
{"formula": "LiBeN", "space_group": "P2_1/c", "property": "point defect", "of": {"defect": "Al on Be's site"}, "method": {"name": "HSE06 supercell at one k-point, with the atoms held where r²SCAN left them after a search in PBEsol, and corrected for its size", "program": "VASP 6.6.1, with our DFT code for the band gap and the permittivities, and pydefect 0.10.1 for the correction"}, "notes": ["Charges from +1 to −1 were calculated, in a supercell of 96 atoms whose images lie 9.8 Å apart. There, at one mean-value k-point, away from Γ, VASP relaxed eleven defect structures with PBEsol, and then, with r²SCAN, the best at each charge that the defect held. A relaxation stops, often at its first step in the second functional, once it is predicted to gain under 4 meV more in the first or 8 meV in the second, and that gain is counted. One that runs out of steps may have up to 50 meV left. The size correction (after Kumagai and Oba) uses a static permittivity of 7.2 to 10.4 by axis.", "Only the nearest neighbours are listed, so longer bonds may be left out.", "The remaining notes are on the crystal's structure and ground state.", "The gap in r²SCAN is typically 20 to 30% too narrow, by our tests."], "caution": "Some of these results are doubtful; see the notes after them.", "values": {"host_band_gap_eV": 3.9, "stable_charges": [1, 0, -1], "transition_levels": [{"charges": "+1/0", "above_valence_band_eV": 2.91, "below_conduction_band_eV": 0.99}, {"charges": "0/-1", "above_valence_band_eV": 3.26, "below_conduction_band_eV": 0.63}]}, "structure": {"cell": {"a": 4.518, "b": 4.722, "c": 5.777, "beta": 125.09}, "sites": [["Li", "4e", 0.1763, 0.042, 0.4119], ["Be", "4e", 0.4189, 0.6073, 0.6071], ["N", "4e", 0.3482, 0.6958, 0.3001]], "relaxed_in": "r²SCAN", "starting_structure": "a measured one from the Crystallography Open Database"}, "ground_state": {"method": "r²SCAN", "program": "our DFT code", "energy_above_hull_meV_per_atom": 0, "magnetic_order": "none"}, "notes_on_the_results": {"notes": ["VASP then ran HSE06 on three of the defect's structures and on the perfect cell, with the atoms held. Those are the states that were stable in r²SCAN or might become so, and the hybrid hasn't tested any other charge. The valence-band top is the perfect cell's highest level, moved by r²SCAN's step from its k-point to the true top, and the gap of 3.9 eV is HSE06's by our DFT code.", "As the Fermi level rises through the gap, the defect's charge goes from +1 to 0, then −1. (+1/0) lies 2.91 eV above the valence-band top and 0.99 eV below the conduction-band bottom. (0/−1) lies 3.26 eV above the valence-band top and 0.63 eV below the conduction-band bottom.", "Counting from the valence-band top, the study from r²SCAN's energies, in the same gap, has (+1/0) at 2.93 eV; (0/−1) at 3.43 eV.", "At a charge of +1, it has 3 N at 1.75 to 1.81 Å, where Be had 3 N at 1.62 to 1.67 Å, and lies 0.3 Å off the site. At a charge of 0, with one unpaired electron and 60% of the atoms' spin on one Al, two N and one Be, it has 3 N at 1.79 to 1.87 Å, where Be had 3 N at 1.62 to 1.67 Å, and lies 0.4 Å off the site. At a charge of −1, it has 3 N at 1.81 to 1.93 Å, where Be had 3 N at 1.62 to 1.67 Å, and lies 0.5 Å off the site.", "HSE06 often makes so wide a gap too narrow, by a few tenths of an eV or, in the widest, by over 2 eV, so levels may lie further from one edge or both than is given, and one just inside the true gap may be missed.", "The remaining notes are on the crystal's structure and ground state.", "Only estimates put some other structures of this formula higher, so one may still be lower. They rest partly on a stored DFT result in our DFT code's r²SCAN+rVV10, shifted by a fit to the scale of our DFT code's r²SCAN, and partly on structures that a learned potential relaxed, and DFT didn't."], "on_the_method": {"known_error": "Twenty donors' levels were 0.13 eV from measured ones on average, but the eight deeper than 0.1 eV were 0.3 off and the worst 1.2."}}, "run_times": {"this_property": ["Our DFT code, r²SCAN single point (12 atoms, 90 k-points): 7 s on 4 vCPUs (AMD EPYC).", "Our DFT code, HSE06 single point with band energies (12 atoms, 48 k-points, bands at 1 k-point): 16 s on 16 vCPUs (AMD EPYC).", "Our DFT code, r²SCAN single point with band energies (12 atoms, 180 k-points, bands at 4 k-points): 7 s on 4 vCPUs (AMD EPYC).", "Our DFT code, r²SCAN DFPT Γ-point phonons, permittivity and Born charges with their ground state (12 atoms, 90 k-points, further k-points of its own for the field's response): 19 s on 16 vCPUs (AMD EPYC).", "pydefect, finite-size charge corrections, 12 runs: 2 to 3 s each on 4 vCPUs (AMD EPYC), summing to 27 s.", "Its runs, timed or not, include those on the perfect crystal, and the semilocal search for the defect's structures."]}}